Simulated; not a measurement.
{"formula": "CaIn2P2", "space_group": "P6_3/mmc", "property": "Seebeck coefficient against doping and temperature", "of": {"carriers": "holes"}, "method": {"name": "Boltzmann equation at a constant relaxation time, on r²SCAN's bands with spin–orbit coupling", "program": "The DFT code and BoltzTraP2 26.3.1", "known_error": "In our tests on 18 doped crystals with gaps under 1 eV in r²SCAN, it missed 76 measured coefficients by 24 μV/K in the median, and nine in ten by under 100. Our checks add no k-points between the lines that a note describes, so a value can occasionally be off by several times what they show, above all where many bands cross near an edge, as in a supercell."}, "notes": ["Each mass is that of one parabolic band with as many holes and the same conductivity or Seebeck coefficient. Those are of the holes alone, and count the undoped crystal's own among them.", "The values without an axis are for grains of all orientations side by side.", "While one sign of carrier conducts, the coefficient depends on how the relaxation time changes with energy, and not on its length. The second set of values has scattering in proportion to the density of states, which in doped crystals missed measurements by more, nearly always falling short, and sometimes had the wrong sign.", "The highest power factor is sought among the dopings of 10¹⁷ to 10²¹ per cm³ that give the coefficient the carriers' own sign, and leave the Fermi level within 0.5 eV of the gap.", "Doping only moves the Fermi level in the static crystal's bands, which is crude at 10²¹ per cm³. Phonon drag and polarons are left out, and whether the crystal can be so doped or so heated isn't calculated."], "caution": "Some of these results are doubtful; see the notes after them.", "values": {"net_doping_per_cm3": [1e+18, 1e+19, 1e+20, 1e+21], "seebeck_coefficient_microvolt_per_K": {"300 K": [358, 172, 49, null], "600 K": [447, 254, 95, null], "900 K": [448, 306, 133, null]}, "seebeck_coefficient_with_scattering_by_density_of_states_microvolt_per_K": {"300 K": [313, 130, 24, null], "600 K": [396, 204, 53, null], "900 K": [427, 252, 82, null]}, "seebeck_coefficient_by_axis_microvolt_per_K": {"a": {"300 K": [374, 187, 59, null], "600 K": [468, 274, 110, null], "900 K": [396, 328, 152, null]}, "c": {"300 K": [354, 168, 46, null], "600 K": [442, 248, 90, null], "900 K": [466, 299, 126, null]}}, "conductivity_over_relaxation_time_1e18_per_ohm_m_s": {"300 K": [0.13, 1.2, 9.5, null], "600 K": [0.11, 1.1, 9.1, null], "900 K": [0.11, 0.98, 8.6, null]}, "conductivity_over_relaxation_time_by_axis_1e18_per_ohm_m_s": {"a": {"300 K": [0.036, 0.37, 3.7, null], "600 K": [0.037, 0.37, 3.6, null], "900 K": [0.042, 0.36, 3.6, null]}, "c": {"300 K": [0.31, 2.9, 21, null], "600 K": [0.26, 2.5, 20, null], "900 K": [0.24, 2.2, 19, null]}}, "undoped_seebeck_coefficient_microvolt_per_K": {"600 K": 89, "900 K": 60}, "undoped_seebeck_coefficient_with_scattering_by_density_of_states_microvolt_per_K": {"600 K": 405, "900 K": 330}, "undoped_seebeck_coefficient_by_axis_microvolt_per_K": {"a": {"600 K": -344, "900 K": -264}, "c": {"600 K": 347, "900 K": 274}}, "undoped_conductivity_over_relaxation_time_1e18_per_ohm_m_s": {"600 K": 0.0015, "900 K": 0.042}, "undoped_conductivity_over_relaxation_time_by_axis_1e18_per_ohm_m_s": {"a": {"600 K": 0.00083, "900 K": 0.025}, "c": {"600 K": 0.0028, "900 K": 0.075}}, "undoped_carriers_of_each_sign_per_cm3": {"600 K": 7600000000000000.0, "900 K": 2.5e+17}, "fermi_level_below_the_valence_band_top_eV": {"300 K": [-0.04, 0.03, 0.19, null], "600 K": [-0.15, -0.02, 0.18, null], "900 K": [-0.27, -0.08, 0.16, null]}, "conductivity_mass_in_electron_masses": {"300 K": [0.22, 0.23, 0.3, null], "600 K": [0.25, 0.26, 0.31, null], "900 K": [0.28, 0.29, 0.33, null]}, "seebeck_mass_in_electron_masses": {"300 K": [0.35, 0.35, 0.36, null], "600 K": [0.35, 0.35, 0.36, null], "900 K": [0.36, 0.36, 0.37, null]}, "highest_power_factor_over_relaxation_time_1e10_W_per_m_K2_s": {"300 K": 3.7, "600 K": 9.1, "900 K": 15}, "doping_at_that_power_factor_per_cm3": {"300 K": 1e+19, "600 K": 4e+19, "900 K": 8e+19}, "seebeck_coefficient_at_that_power_factor_microvolt_per_K": {"300 K": 147, "600 K": 147, "900 K": 148}, "gap_of_these_bands_eV": 0.84}, "structure": {"cell": {"a": 4.048, "c": 17.479}, "sites": [["Ca", "2a", 0, 0, 0], ["In", "4f", "1/3", "2/3", 0.1701], ["P", "4f", "1/3", "2/3", 0.6027]], "relaxed_in": "r²SCAN", "starting_structure": "a measured one from the Crystallography Open Database"}, "ground_state": {"method": "r²SCAN", "program": "dft", "energy_above_hull_meV_per_atom": 0, "magnetic_order": "none"}, "notes_on_the_results": {"notes": ["The undoped crystal's own electrons and holes change the coefficient by 10 μV/K or more up to 10¹⁸ per cm³ at 900 K, and the second set's often at heavier doping and lower temperature too. Those values hang on the gap, and on giving electrons and holes the same relaxation time. r²SCAN usually makes a gap too narrow. HSE06 gives these bands a gap of 1.12 eV.", "The bands have a gap of 0.84 eV, against a gap of 0.84 eV without spin–orbit coupling.", "The sums count the calculated bands' states within 1.2 eV of the band edges, with BoltzTraP2's limit on the Fermi function's argument (fd._FD_XMAX) set to 60. For the second set, our script finds the mean squared velocity at each energy in bins of 0.005 meV, on up to eight randomly shifted k-meshes.", "BoltzTraP2 interpolated the bands from 212 k-points that symmetry leaves distinct, and misses further points near the edges by about 2 meV. The crystal's lattice planes lie up to 17.5 Å apart, so each k-point near a band edge was put on a line of 12 across the zone, at right angles to those planes. As a check, the sums were repeated with lines of half as many, and with a Fourier series that is smoother from one line to the next, each time with other random shifts. That changes the given tables of Seebeck coefficients and conductivities by 5% or less, with a coefficient's size taken as at least 86 μV/K and at most 500.", "The undoped values hang on the gap, and the coefficient above all on the assumption that electrons and holes have the same relaxation time. At 600 K they hold only for a perfect crystal, since a real one's defects can outnumber so few carriers. At 300 K so few carriers cross the gap that they aren't given.", "A null Seebeck coefficient at one doping is where the Fermi level would lie over 0.5 eV beyond the gap, which wasn't calculated.", "The remaining notes are on the crystal's structure and ground state.", "At its size, the gap in r²SCAN is typically 20 to 40% too narrow, by our tests, and can be under half the real one."]}, "run_times": {"this_property": ["r²SCAN+SOC single point with band energies, 3 runs (10 atoms, 98 k-points): from 10 s (bands at 18 k-points) to 34 s (bands at 76 k-points) on 16 vCPUs (AMD EPYC), summing to 62 s.", "r²SCAN+SOC single point with band energies (10 atoms, 98 k-points, bands at 136 k-points): 4.4 min on 4 vCPUs (Intel Xeon).", "BoltzTraP2, band interpolation and Boltzmann transport, 3 runs (10 atoms, 11 bands): from 10 s to 13 s (both of those: 212 irreducible k-points) on 4 vCPUs (AMD EPYC), summing to 35 s.", "Together these used 36 vCPU-minutes."]}}